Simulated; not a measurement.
{"formula": "Ti4CBi2N", "space_group": "P-3m1", "property": "orbital make-up of the electronic states", "method": {"name": "r²SCAN, with Löwdin's projections of the states", "program": "our DFT code", "known_error": "In our tests on 61 crystals, our DFT code and VASP agreed within 0.05 eV on a centre and 1 point on a share nine times in ten, but another choice of orbitals often changes a share by 10 to 60% of itself, and typically moves a centre by 0.1 eV, or by 0.3 for an early metal's d and 0.7 for a metal's p."}, "notes": ["Our DFT code projects the states on free atoms' orbitals, made orthogonal by Löwdin's method, and our own script averages over energy, so counts and shares are approximate.", "A shell's centre is the mean energy of the middle 80% of its filled states, over all its element's atoms, and its marks are the means around their 10% and 90% points. Its count includes its share of the bonds, so a formally empty shell has one too.", "What a shell has below the lowest energy that is counted, as in the 2s bands of N, O and F, is left out, so its count can be short.", "Energies are from the Fermi level, and states are counted down to −12 eV, or −17 for Bi 6s. A shell may have gaps between its marks, so its centre is a mean and needn't be a level. Weight in a distant band can pull a mark far out, and the centre too.", "Densities of states are of both spins, and are converged to about 5%, except beside narrow peaks and in dips. Those at the Fermi level are averaged over about 0.1 eV, so beside a steep edge they take in its tail.", "The rest of the states lies in shells that aren't named, such as most elements' outer s, or in no orbital, as between the atoms. Most metals' empty p shells aren't projected on, so their neighbours' counts and shares take in part of that weight.", "These states are calculated without spin–orbit coupling, which would split Bi 6p."], "caution": "The crystal's structure or ground state is in some doubt; see the notes after the results.", "values": {"filled_shells": {"Ti 3d": {"electrons_per_atom": 2.8, "centre_eV": -2.4, "lower_mark_eV": -6.1, "upper_mark_eV": -0.3}, "C 2p": {"electrons_per_atom": 3.4, "centre_eV": -3.64, "lower_mark_eV": -5.0, "upper_mark_eV": -2.7}, "Bi 6s": {"electrons_per_atom": 1.7, "centre_eV": -11.77, "lower_mark_eV": -13.8, "upper_mark_eV": -7.1}, "Bi 6p": {"electrons_per_atom": 3.4, "centre_eV": -3.66, "lower_mark_eV": -6.0, "upper_mark_eV": -1.1}, "N 2p": {"electrons_per_atom": 4.2, "centre_eV": -5.4, "lower_mark_eV": -6.4, "upper_mark_eV": -4.2}}, "states_at_the_fermi_level_per_eV_per_atom": 0.63, "mean_states_per_eV_per_atom_in_ranges_from_the_fermi_level": {"−1.5 to 0 eV": 0.48, "−0.3 to 0 eV": 0.6, "0 to 0.3 eV": 0.58, "0 to 1.5 eV": 0.78}, "shares_at_the_fermi_level_percent": {"Ti 3d": 79, "Bi 6p": 14, "N 2p": 1, "C 2p": 1, "Bi 6s": 1, "the rest": 3}, "states_at_the_fermi_level_per_eV_per_atom_of_its_element": {"Ti 3d": 1.0, "C 2p": 0.058, "Bi 6s": 0.02, "Bi 6p": 0.37, "N 2p": 0.061}}, "structure": {"cell": {"a": 3.294, "c": 13.321}, "sites": [["Ti", "2d", "1/3", "2/3", 0.0777], ["Ti", "2d", "1/3", "2/3", 0.4282], ["C", "1a", 0, 0, 0], ["Bi", "2d", "1/3", "2/3", 0.7463], ["N", "1b", 0, 0, 0.5]], "relaxed_in": "r²SCAN", "starting_structure": "a calculated one from the Open Quantum Materials Database"}, "ground_state": {"method": "r²SCAN", "program": "our DFT code", "energy_above_hull_meV_per_atom": 102, "magnetic_order": "none", "kind_of_order_is_decided_in_this_method": false}, "notes_on_the_results": {"notes": ["Within 1.5 eV of the Fermi level the density of states, per eV and atom and averaged over about 0.1 eV, is highest (1.19) at the upper end of that range. Within 1.5 eV of the Fermi level it is lowest (0.32) at −1.20 eV.", "The remaining notes are on the crystal's structure and ground state.", "The magnetic order is undecided, since the lowest states are too close to rank with confidence."]}, "run_times": {"this_property": ["Our DFT code, r²SCAN single point with density of states (8 atoms, 432 k-points, 2,645-point k-mesh for the density of states): 11 s on 16 vCPUs (AMD EPYC)."]}}